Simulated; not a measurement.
{"formula": "LaRh5", "space_group": "Imma", "property": "electric field gradients and quadrupole couplings", "method": {"name": "r²SCAN", "program": "dft", "known_error": "In our tests on 74 crystals, 83 quadrupole couplings of various elements lay typically 10% from the measured ones, and within 25% four times in five, though small ones can be far off."}, "notes": ["The gradients are for atoms at rest. Vzz is the tensor's principal value of largest size. A coupling is the size of eQVzz/h, for the isotope's tabulated quadrupole moment Q (Stone, IAEA, INDC(NDS)-0833, 2021). A site's number counts its element's sites in the structure's order."], "caution": "Some of these results are doubtful; see the notes after them.", "structure": {"cell": {"a": 8.448, "b": 9.211, "c": 5.339}, "sites": [["La", "4e", 0, 0.25, 0.7209], ["Rh", "4c", 0.25, 0.25, 0.25], ["Rh", "8f", 0.2708, 0, 0], ["Rh", "8h", 0, 0.0832, 0.197]], "relaxed_in": "r²SCAN", "starting_structure": "a guess, made by putting other elements into another crystal's structure, and relaxing or resizing it with learned potentials"}, "values": {"sites": {"La": {"Vzz_1e21_V_per_m2": 7.44, "asymmetry": 0.22, "Vzz_axis": "along a", "isotope": "139La", "quadrupole_coupling_size_MHz": 37.1, "highest_NQR_line_MHz": 7.9}, "Rh1": {"Vzz_1e21_V_per_m2": 1.85, "asymmetry": 0.24}, "Rh2": {"Vzz_1e21_V_per_m2": 1.78, "asymmetry": 0.66}, "Rh3": {"Vzz_1e21_V_per_m2": 3.39, "asymmetry": 0.57}}}, "ground_state": {"method": "r²SCAN", "program": "dft", "energy_above_hull_meV_per_atom": 26, "magnetic_order": "none"}, "notes_on_the_results": {"notes": ["At Rh1, Rh2 and Rh3, a coarser mesh of k-points may change the gradient by up to a quarter, or by 0.04 × 10²¹ V/m² where it is small.", "The remaining notes are on the crystal's structure and ground state.", "Learned potentials relaxed some other structures of this formula and put them higher, and DFT didn't calculate them, so one may still be lower."]}, "run_times": {"this_property": ["r²SCAN single point with electric field gradients, 2 runs (12 atoms): 12 s (500 k-points) and 19 s (1,008 k-points) on 16 vCPUs (AMD EPYC)."]}}